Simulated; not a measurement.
{"step": "Rh(cyclo[CH2CHCHCHCHCH])* → Rh* + cyclo[CH2CHCHCHCHCH]*", "face": "Rh(100)", "about": "Part of a network of reactions for the thermal atomic layer deposition of Rh on itself. The slab was cut from the crystal at rev-vdW-DF2's lattice (a = 3.811 Å), and is 7.6 Å thick, with its lowest 60% of atoms held. In rev-vdW-DF2 its surface energy is 14% above that of the lowest face that was tried, (111). In rev-vdW-DF2's tests of this slab with Cl, CO and an adatom, a finer k-mesh than the energies' moved an energy of adsorption by up to 0.01 eV (0.6%), a wider cell (where the site was the same) by 0.007 eV (0.4%), and more held layers by 0.02 eV (1.1%), where the percentages are of those energies' mean size.", "method": "Plane-wave PAW DFT in our DFT code. rev-vdW-DF2 made the structures and vibrations, from starts that learned potentials proposed, and r²SCAN+rVV10, optB88-vdW and RPBE are single points on those structures. optB88-vdW is close kin to rev-vdW-DF2, so their agreement shows little, and RPBE has no dispersion, so it binds large fragments too weakly. A star marks what is adsorbed. Each fragment is alone in its cell on a clean face, where a film that grows is crowded and rough. Energies are electronic, with no zero-point energy unless they say so. The slab is Rh80, with its lowest 48 atoms held, in a cell of 1.16 nm² by 25 Å, with a dipole correction. Its k-mesh is 2×2 shifted for structures and 3×3 for energies, which are extrapolated from a Gaussian smearing of 0.2 eV. Each energy had a search for lower electronic states. rev-vdW-DF2's also tested for a magnet, and the other methods have spin only where it found one. Wavenumbers are with the slab held still, so by the reduced mass the stretch of a bond to one of its atoms is too low, by up to about half where that atom is much the lighter. Reactants and products are each at their lowest found, and apart, from runs that aren't among those timed here. Atoms count as bonded within 1.22 times the sum of their covalent radii plus 0.1 Å, and hollows of different stacking aren't told apart.", "search": "The learned potential PET-MAD began 32 scans, and refined the lowest, which it also tried at 24 other places. Another learned potential climbed from 32 copies of the lowest tops. DFT tried 1 of the lowest paths, and a lower one may exist. Moves between sites and conformers are taken to be faster than the step. One calculator jumped between all these structures, which is the likely cause of any warning on its trajectory's energy.", "known_errors": ["Against 15 barriers of small molecules on Ru, Rh, Ir and NiAl, derived from measurements (three are those of functionals that match molecular beams, one of them RPBE), the mean absolute error was 0.41 eV (46% of the mean size) in rev-vdW-DF2, 0.50 (55%) in r²SCAN+rVV10, 0.35 (39%) in optB88-vdW and 0.16 (18%) in RPBE. On average rev-vdW-DF2 put the 7 from the gas 0.56 eV (77%) too low, the 5 splittings on the surface 0.29 eV (31%) too low and the 3 recombinations 0.28 eV (22%) too high. In rev-vdW-DF2, 29 differences between them of over 0.2 eV (0.87 on average) were 58% off, and 86% had the right sign. So rev-vdW-DF2 missed our pass mark (0.2 eV and 25%, with differences under 50% off and 85% right in sign). RPBE met it. Trends between faces are barely tested. No measured case had a halogen, a precursor or a large ligand, or was on Mo or a silicide.", "In all 26 whole reactions that were checked against tabulated enthalpies (of metal halides, carbonyls and RuO₄), all four methods put the way from the gaseous precursor to the film too far uphill, by a mean 1.6 to 1.9 eV a molecule (47% to 57% of the mean size). Their spread doesn't show this error, and how it's shared among the steps is unknown.", "A random 162 steps were searched again on PET-MAD alone, about three times as hard and from another seed. In rev-vdW-DF2 its top was over 0.1 eV lower (about 14% of a typical barrier) in 24, and that much higher in 11. Only 10 of the lower ones were converged saddles that lead to the products, and those were at most 0.5 eV lower.", "As a test of the program alone, VASP made r²SCAN+rVV10 single points on the same structures for 1099 steps of smaller fragments without spin. Its barriers differed from our DFT code's by a mean 0.004 eV (0.6% of their mean size), and by at most 0.03."], "outcome": "The top is a saddle that was converged on DFT's forces, with a negative curvature along its mode. DFT relaxations from its two sides gave the structures before and after it. Those could stop at 0.05 eV/Å, so either may be a shelf and no true minimum. The Rh–C distance is already 2.61 Å in the minimum before this saddle, as such a bond is stretched in the reactant too.", "top_above_the_reactants_eV": {"rev-vdW-DF2": 0.28, "r²SCAN+rVV10": 0.3, "optB88-vdW": 0.25, "RPBE": 0.24, "range": "0.06 eV, 22% of their mean size (0.05 eV without RPBE)"}, "reaction_energy_eV": {"rev-vdW-DF2": -0.18, "r²SCAN+rVV10": -0.13, "optB88-vdW": -0.21, "RPBE": -0.29, "range": "0.16 eV, 79% of their mean size (0.08 eV without RPBE)", "signs": "agree"}, "rates": {"about": "By transition-state theory, at kT/h over the highest in free energy of the top and the two sides, with no tunnelling, diffusion or count of equivalent paths. Where two fragments meet, a constant is per site, and is to be multiplied by both coverages. The adsorbate's atoms vibrate harmonically on a rigid slab, with imaginary modes and those under 50 cm⁻¹ raised to that, which understates the entropy of what is loosely bound.", "°C": [200, 300, 400], "forward": {"rev-vdW-DF2_zero_point_change_to_the_top_eV": 0.0, "rev-vdW-DF2_prefactor_over_the_top_at_300_°C_per_s": "3.0e+12", "log10_rate_constant_per_s": {"rev-vdW-DF2": [9.4, 10.0, 10.4], "r²SCAN+rVV10": [9.2, 9.8, 10.2], "optB88-vdW": [9.7, 10.2, 10.6], "RPBE": [9.8, 10.3, 10.7], "range": [0.6, 0.5, 0.5], "range_without_RPBE": [0.5, 0.4, 0.4]}}, "backward": {"rev-vdW-DF2_zero_point_change_to_the_top_eV": -0.02, "rev-vdW-DF2_prefactor_over_the_top_at_300_°C_per_s": "1.9e+12", "log10_rate_constant_per_s": {"rev-vdW-DF2": [7.5, 8.4, 9.0], "r²SCAN+rVV10": [7.8, 8.6, 9.1], "optB88-vdW": [7.5, 8.4, 8.9], "RPBE": [6.8, 7.8, 8.4], "range": [1.0, 0.8, 0.7], "range_without_RPBE": [0.3, 0.2, 0.2]}}}, "in_rev-vdW-DF2": {"apart": {"Rh(cyclo[CH2CHCHCHCHCH])*": "Rh to 4 Rh; C to 1 Rh (×5)", "Rh*": "Rh to 4 Rh", "cyclo[CH2CHCHCHCHCH]*": "C to 2 Rh; C to 1 Rh (×4)"}, "along_the_path": {"before": {"eV_against_the_top_on_the_structures_mesh": -0.27, "parting_Rh1–C11_Å": 2.61, "bonded": "Rh to 4 Rh; C to 1 Rh (×5)"}, "top": {"eV_against_the_top_on_the_structures_mesh": 0.0, "parting_Rh1–C11_Å": 3.33, "bonded": "Rh to 4 Rh; C to 1 Rh (×4); C to 2 Rh"}, "after": {"eV_against_the_top_on_the_structures_mesh": -0.07, "parting_Rh1–C11_Å": 3.76, "bonded": "Rh to 4 Rh; C to 1 Rh (×5)"}}, "at_the_top": {"bonds_to_the_slab_Å": {"Rh1–Rh(s)": [2.48, 2.52, 2.54, 2.58], "C2–Rh(s)": [2.18], "C4–Rh(s)": [2.2], "C6–Rh(s)": [2.13], "C11–Rh(s)": [2.39, 2.53], "C13–Rh(s)": [2.14]}, "own_bonds_Å": {"C2–C4": 1.43, "C4–C6": 1.46, "C6–C8": 1.51, "C8–C11": 1.53, "C2–C13": 1.46, "C11–C13": 1.44}, "bader_charge_e": -0.24, "bader_charges_e": {"Rh1": -0.05, "C2": -0.08, "C4": -0.08, "C6": -0.08, "C8": 0.04, "C11": -0.12, "C13": -0.08}, "work_function_eV": {"clean": 5.37, "with_it": 4.4}, "d_band_centre_of_the_bonded_atoms_when_clean_eV": -1.69, "largest_move_of_a_slab_atom_Å": 0.14, "wavenumbers_cm-1": "63i 97 109 112 120 177 235 302 340 384 475 520 531 585 753 768 793 815 854 867 904 914 944 991 1047 1092 1113 1129 1223 1285 1328 1349 1366 1385 1409 2786 2808 2977 3013 3028 3032 3049", "structure_Å": "Rh1 0.00 0.00 1.67; C2 4.45 3.53 2.18; H3 5.42 3.89 2.54; C4 3.35 4.44 2.14; H5 3.52 5.48 2.41; C6 1.97 3.95 2.13; H7 1.24 4.66 2.56; C8 1.82 2.54 2.66; H9 0.79 2.16 2.51; H10 1.96 2.57 3.77; C11 2.89 1.58 2.14; H12 2.78 0.55 2.48; C13 4.24 2.08 2.15; H14 5.05 1.45 2.53; Rh(s) -1.31 -1.32 0.04; Rh(s) -1.27 1.44 0.04; Rh(s) 1.45 -1.31 0.04; Rh(s) 1.45 1.41 0.07; Rh(s) 4.17 4.17 0.12; Rh(s) 1.46 4.11 0.07; Rh(s) 4.14 1.43 0.11"}}, "doubts": ["Some of these results are doubtful; see the notes after them."], "notes_on_the_results": {"doubts": ["Rh(cyclo[CH2CHCHCHCHCH])* is 0.23 eV higher in rev-vdW-DF2 in the lowest pose found with no bond past the usual limit."]}, "run_times": ["a search for a fragment's poses with the learned potential PET-MAD (94 atoms): 784 s on 16 vCPUs (Intel Xeon).", "a search for a step's saddles with the learned potential PET-MAD (94 atoms): 2,269 s on 16 vCPUs (Intel Xeon).", "rev-vdW-DF2 search for a saddle and its ends in our DFT code, with the learned potential PET-MAD choosing the steps, 3 runs (94 atoms): 375 to 756 s each on 16 vCPUs (AMD EPYC, Intel Xeon).", "rev-vdW-DF2 relaxation of a slab in our DFT code (80 atoms): 67 s on 16 vCPUs (Intel Xeon).", "rev-vdW-DF2 single point on a slab in our DFT code, with a search for lower electronic states, 3 runs (80 to 94 atoms): 36 to 509 s each on 16 vCPUs (AMD EPYC).", "r²SCAN+rVV10 single point on a slab in our DFT code, with a search for lower electronic states, 2 runs (80 to 94 atoms): 157 to 303 s each on 16 vCPUs (AMD EPYC).", "optB88-vdW single point on a slab in our DFT code, with a search for lower electronic states, 2 runs (80 to 94 atoms): 96 to 129 s each on 16 vCPUs (AMD EPYC, Intel Xeon).", "RPBE single point on a slab in our DFT code, with a search for lower electronic states, 2 runs (80 to 94 atoms): 77 to 153 s each on 16 vCPUs (AMD EPYC, Intel Xeon).", "searches for saddles and their ends with a learned potential, and not DFT (94 atoms): 36 s on one shared H100.", "rev-vdW-DF2 force constants of an adsorbate by finite differences in our DFT code, 3 runs (94 atoms): 570 to 947 s each on 16 vCPUs (AMD EPYC, Intel Xeon)."]}